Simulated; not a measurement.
{"formula": "Ca5Ga4", "space_group": "C2/m", "property": "plasma frequency and Fermi velocity", "method": {"name": "r²SCAN", "program": "The DFT code and BoltzTraP2 26.3.1", "known_error": "In our tests on 28 metals, its plasma frequencies missed the measured ones by 13% in the median and were mostly too high, most of all in the magnets Fe and FeSn, at 1.7 and 2.6 times the measured."}, "notes": ["BoltzTraP2 interpolated the bands from 614 irreducible k-points. The sums over the Fermi surface are at 300 K, without spin–orbit coupling. The plasma frequency is Drude's, unscreened. All electrons are taken to have one mean free path λ, which isn't calculated. Correlations that make electrons heavier are left out."], "structure": {"cell": {"a": 10.818, "b": 4.682, "c": 10.561, "beta": 113.33}, "sites": [["Ca", "2a", 0, 0, 0], ["Ca", "4i", 0.1061, 0, 0.398], ["Ca", "4i", 0.246, 0, 0.8268], ["Ga", "4i", 0.3954, 0, 0.3832], ["Ga", "4i", 0.4464, 0, 0.1702]], "relaxed_in": "r²SCAN", "starting_structure": "a calculated one from the Alexandria database"}, "values": {"plasma_frequency_eV": 2.47, "rms_fermi_velocity_1e5_m_per_s": 3.29, "resistivity_times_mean_free_path_1e-16_ohm_m2": 29.0, "lowest_plasma_frequency_eV": 1.92, "highest_plasma_frequency_eV": 3.16, "resistivity_times_mean_free_path_along_best_axis_1e-16_ohm_m2": 18.3, "resistivity_times_mean_free_path_along_worst_axis_1e-16_ohm_m2": 45.6}, "ground_state": {"method": "r²SCAN", "program": "dft", "energy_above_hull_meV_per_atom": 33, "magnetic_order": "none"}, "notes_on_the_results": {"notes": ["The plasma frequency is 3.16 eV along b, 2.15 at 11° from the normal to the ab plane and 1.92 at 11° from a, with a root mean square of 2.47. On their own k-mesh, these sums have 0.59 states per eV and atom at the Fermi level.", "The resistivity times λ is 18.3 × 10⁻¹⁶ Ω m² along b, 37.2 at 2° from the normal to the ab plane and 45.6 at 2° from a, with a harmonic mean of 29.0."]}, "run_times": {"this_property": ["r²SCAN single point with band energies, 5 runs (9 atoms, 200 k-points): from 11 s (bands at 82 k-points) to 27 s (bands at 320 k-points) on 16 vCPUs (AMD EPYC), summing to 1.7 min.", "BoltzTraP2, band interpolation and Boltzmann transport, 3 runs (9 atoms, 6 bands): from 3 s (82 irreducible k-points) to 3 s (614 irreducible k-points) on 4 vCPUs (Intel Xeon), summing to 9 s.", "Together these used 28 vCPU-minutes."]}}